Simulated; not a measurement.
{"formula": "PtAu2Zn", "space_group": "P4mm", "property": "orbital make-up of the electronic states", "method": {"name": "r²SCAN, with Löwdin's projections of the states", "program": "our DFT code", "known_error": "In our tests on 61 crystals, our DFT code and VASP agreed within 0.05 eV on a centre and 1 point on a share nine times in ten, but another choice of orbitals often changes a share by 10 to 60% of itself, and typically moves a centre by 0.1 eV, or by 0.3 for an early metal's d and 0.7 for a metal's p."}, "notes": ["Our DFT code projects the states on free atoms' orbitals, made orthogonal by Löwdin's method, and our own script averages over energy, so counts and shares are approximate.", "A shell's centre is the mean energy of the middle 80% of its filled states, over all its element's atoms, and its marks are the means around their 10% and 90% points. Its count includes its share of the bonds, so a formally empty shell has one too.", "In our tests against measurement (in arXiv:1505.05245 and arXiv:2007.11150), r²SCAN put the d states of Zn and Cd 1.6 to 3.2 eV too high.", "Energies are from the Fermi level, and states are counted down to −12 eV, or −17 for Zn 3d. A shell may have gaps between its marks, so its centre is a mean and needn't be a level. Weight in a distant band can pull a mark far out, and the centre too.", "Densities of states are of both spins, and are converged to about 5%, except beside narrow peaks and in dips. Those at the Fermi level are averaged over about 0.1 eV, so beside a steep edge they take in its tail.", "These states are calculated without spin–orbit coupling, which would split Au 5d and Pt 5d."], "caution": "Some of these results are doubtful; see the notes after them.", "values": {"filled_shells": {"Pt 5d": {"electrons_per_atom": 9.2, "centre_eV": -3.05, "lower_mark_eV": -5.8, "upper_mark_eV": -1.2}, "Au 5d": {"electrons_per_atom": 9.8, "centre_eV": -4.52, "lower_mark_eV": -6.5, "upper_mark_eV": -2.4}, "Zn 3d": {"electrons_per_atom": 10.0, "centre_eV": -7.57, "lower_mark_eV": -8.0, "upper_mark_eV": -6.4}}, "states_at_the_fermi_level_per_eV_per_atom": 0.28, "mean_states_per_eV_per_atom_in_ranges_from_the_fermi_level": {"−1.5 to 0 eV": 0.51, "−0.3 to 0 eV": 0.3, "0 to 0.3 eV": 0.28, "0 to 1.5 eV": 0.27}, "shares_at_the_fermi_level_percent": {"Pt 5d": 27, "Au 5d": 15, "Zn 3d": 1, "the rest": 57}, "states_at_the_fermi_level_per_eV_per_atom_of_its_element": {"Pt 5d": 0.3, "Au 5d": 0.085, "Zn 3d": 0.008}}, "structure": {"cell": {"a": 2.881, "c": 7.666}, "sites": [["Pt", "1a", 0, 0, 0], ["Au", "1a", 0, 0, 0.4542], ["Au", "1b", 0.5, 0.5, 0.7331], ["Zn", "1b", 0.5, 0.5, 0.2117]], "relaxed_in": "r²SCAN", "starting_structure": "a calculated one from the Alexandria database"}, "ground_state": {"method": "r²SCAN", "program": "our DFT code", "energy_above_hull_meV_per_atom": 80, "magnetic_order": "none"}, "notes_on_the_results": {"notes": ["Within 1.5 eV of the Fermi level the density of states, per eV and atom and averaged over about 0.1 eV, is highest (1.15) at the lower end of that range. Within 1.5 eV of the Fermi level it is lowest (0.25) at +0.45 eV.", "The rest of the states lies in shells that aren't named, such as most elements' outer s, or in no orbital, as between the atoms. At the Fermi level it is so large that the named shells are a poor description. Most metals' empty p shells aren't projected on, so their neighbours' counts and shares take in part of that weight."]}, "run_times": {"this_property": ["Our DFT code, r²SCAN single point with density of states (4 atoms, 720 k-points, 4,761-point k-mesh for the density of states): 60 s on 4 vCPUs (Intel Xeon)."]}}